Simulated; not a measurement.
{"formula": "Na2CaWF8", "space_group": "Pmmm", "property": "magnetic ground state among collinear orders", "method": {"name": "r²SCAN+U (U = 3 eV on W)", "program": "dft", "known_error": "On oxides and halides with a U in our tests, it told rightly whether a magnet has a net moment or is an antiferromagnet in 158 of 184, missed measured ordered moments by 0.3 μB on average, and gave an order to 10 of 11 that really have none. Its competing phases and elements may have used any of our builds. Put on one zero, their energies agreed within 0.13 meV per atom in nine of ten, but about one magnetic run in fifty ended in another state."}, "notes": ["The moments are spins alone, and a site's is that within a sphere whose radius is about 0.4 of its atom's shortest bond. That holds only a third to three quarters of a 4d or 5d ion's spin.", "The values with spin–orbit coupling rest on a further run, with no atom moved and the spins started along c. All the others leave it out.", "The gap in r²SCAN+U may be too narrow, but a U on Mo or W can also open a gap in a crystal that is really a metal.", "The magnetic orders were compared without spin–orbit coupling, which is strong on W, and can change which is lowest."], "caution": "Some of these results are doubtful; see the notes after them.", "values": {"magnetic_order": "ferromagnetic", "kind_of_order_is_decided_in_this_method": false, "net_moment_μB_per_formula_unit": 2.0, "magnetisation_T": 0.16, "site_moments_μB": {"W": 1.04}, "with_spin_orbit": {"sizes_of_spin_moments_μB": {"W": 1.02}, "net_spin_moment_μB_per_formula_unit": 1.97}, "without_it_on_the_same_k_points": {"sizes_of_spin_moments_μB": {"W": 1.03}, "net_spin_moment_μB_per_formula_unit": 2.0}, "list_of_orders": [{"order": "spins opposed in none of the W–W pairs at 3.62 Å, all at 5.45 Å and all at 7.57 Å", "energy_meV_per_magnetic_atom": -0.1}, {"order": "spins opposed in none of the W–W pairs at 3.62 Å, all at 5.45 Å and none at 7.57 Å", "energy_meV_per_magnetic_atom": -0.1}, {"order": "spins opposed in none of the W–W pairs at 3.62 Å, none at 5.45 Å and all at 7.57 Å", "energy_meV_per_magnetic_atom": -0.1}, {"order": "parallel spins", "energy_meV_per_magnetic_atom": 0}, {"order": "spins opposed in all of the W–W pairs at 3.62 Å, all at 5.45 Å and all at 7.57 Å", "energy_meV_per_magnetic_atom": 4.9}]}, "structure": {"cell": {"a": 3.622, "b": 5.452, "c": 7.574}, "sites": [["Na", "2q", 0, 0, 0.236], ["Ca", "1f", 0.5, 0.5, 0], ["W", "1h", 0.5, 0.5, 0.5], ["F", "2m", 0, 0.2532, 0], ["F", "2n", 0, 0.2897, 0.5], ["F", "4v", 0.5, 0.2753, 0.2844]], "relaxed_in": "r²SCAN+U (U = 3 eV on W)", "starting_structure": "a calculated one from the Alexandria database"}, "ground_state": {"method": "r²SCAN+U", "program": "dft", "energy_above_hull_meV_per_atom": 32}, "notes_on_the_results": {"notes": ["By their coarse meshes of k-points, the list's energies can be several meV off.", "The magnetic order is undecided, since the lowest states are too close to rank with confidence. One of them has opposed spins and no net moment, and the values are for another.", "No state is clearly lower than this one, of those found from 12 collinear starts. The list's distances and energies, per W, are from rougher runs with fewer k-points, on the structure relaxed from parallel spins. With the full k-points, and relaxed only where that promised a gain, the best other state lies 0.1 meV per W lower. That is so slight that parallel spins are shown by convention. The gap depends on the order: in r²SCAN+U and on the same k-points, another state, with opposed spins and no net moment, has a gap that is 0.08 eV wider. In the rougher runs, an opposed order at +2.3 meV per W has a gap in r²SCAN+U that is 0.39 eV wider than parallel spins'. The list leaves out further states, from +2.3 up.", "The electrons with a U may settle in several states, and this is the lowest that a search found in this cell.", "A U works against bonds between atoms of Mo or W, and favours moments in their place. In our tests the U stretched the Mo–Mo pairs of four halides 0.6 to 0.7 Å beyond their measured lengths, which r²SCAN alone missed by 0.2 to 0.3. It stretched two other crystals' by 0.2, and left several as they were. In this crystal, atoms of Mo or W have moments, and their polyhedra share edges or faces. Not all such neighbours really bond. But if these do, their moments, their couplings and the gap may be false, and a form with shorter bonds may be more stable."]}}